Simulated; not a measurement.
{"formula": "KSr2NpCl8", "space_group": "Pmmm", "property": "magnetic ground state among collinear orders", "method": {"name": "r²SCAN+rVV10", "program": "dft", "known_error": "On compounds of Ce, Yb and the actinides in our tests, it told rightly whether a magnet has a net moment or is an antiferromagnet in 29 of 41, and gave moments to 30 of 43 that have no magnetic order."}, "notes": ["The moments are spins alone, and a site's is that within a sphere whose radius is about 0.4 of its atom's shortest bond.", "The values with spin–orbit coupling rest on a further run, with no atom moved and the spins started along c. All the others leave it out. A small change in an actinide's spin doesn't show that the coupling matters little.", "A partly filled 5f shell has several states in r²SCAN, and a calculation can end in one that is up to 0.1 eV per atom above the lowest, with another gap and another ranking of the magnetic orders.", "The moments on neptunium are the spins alone, without the orbital moment, which opposes the spin and is usually as large or larger. The real moments on neptunium, and their order, may be quite different, or they may vanish.", "r²SCAN puts the filled 5f levels of neptunium too high and the empty ones too low, so the real gap may be much wider than r²SCAN's, as it was by 1.5 to 2 eV in our tests of three dioxides.", "With spin–orbit coupling a gap in r²SCAN+rVV10 is usually too narrow, so it needn't be nearer the real one than the gap without."], "caution": "Some of these results are doubtful; see the notes after them.", "values": {"magnetic_order": "ferromagnetic", "kind_of_order_is_decided_in_this_method": false, "net_moment_μB_per_formula_unit": 4.0, "magnetisation_T": 0.14, "site_moments_μB": {"Np": 3.74}, "with_spin_orbit": {"sizes_of_spin_moments_μB": {"Np": 3.62}, "net_spin_moment_μB_per_formula_unit": 3.89}, "without_it_on_the_same_k_points": {"sizes_of_spin_moments_μB": {"Np": 3.74}, "net_spin_moment_μB_per_formula_unit": 4.0}, "list_of_orders": [{"order": "spins opposed in none of the Np–Np pairs at 4.97 Å, all at 6.98 Å and none at 9.70 Å", "energy_meV_per_magnetic_atom": -0.1}, {"order": "spins opposed in none of the Np–Np pairs at 4.97 Å, all at 6.98 Å and all at 9.70 Å", "energy_meV_per_magnetic_atom": -0.1}, {"order": "spins opposed in none of the Np–Np pairs at 4.97 Å, none at 6.98 Å and all at 9.70 Å", "energy_meV_per_magnetic_atom": 0.0}, {"order": "parallel spins", "energy_meV_per_magnetic_atom": 0}, {"order": "spins opposed in all of the Np–Np pairs at 4.97 Å, none at 6.98 Å and none at 9.70 Å", "energy_meV_per_magnetic_atom": 1.9}]}, "structure": {"cell": {"a": 4.969, "b": 6.981, "c": 9.704}, "sites": [["K", "1a", 0, 0, 0], ["Sr", "2t", 0.5, 0.5, 0.2399], ["Np", "1c", 0, 0, 0.5], ["Cl", "2o", 0.5, 0.2576, 0], ["Cl", "2p", 0.5, 0.2313, 0.5], ["Cl", "4u", 0, 0.254, 0.2737]], "relaxed_in": "r²SCAN+rVV10", "starting_structure": "a calculated one from the Alexandria database"}, "ground_state": {"method": "r²SCAN+rVV10", "program": "dft", "energy_above_hull_meV_per_atom": 45}, "notes_on_the_results": {"notes": ["By their coarse meshes of k-points, the list's energies can be several meV off.", "The crystal's relaxation began in space group P2/m with 12 atoms in the primitive cell, and ended within 0.03 Å of the higher symmetry of space group Pmmm.", "The magnetic order is undecided, since the lowest states are too close to rank with confidence. One of them has opposed spins and no net moment, and the values are for another.", "This is the lowest state found from nine collinear starts. The list's distances and energies, per Np, are from rougher runs with fewer k-points, on the structure relaxed from parallel spins. With the two compared states relaxed and with the full k-points, the best other state lies within 0.1 meV per Np of it. The gap depends on the order: in r²SCAN+rVV10 and on the same k-points, another state, with opposed spins and no net moment, has a gap that is 0.07 eV wider. The list leaves out further states, from +1.9 up.", "A run with spin–orbit coupling can settle in several states, so it was started both afresh and from the saved density of a run without the coupling. The start from the density gives the values with the coupling, since it ended 50 meV per Np atom below the fresh start, which had a gap of 1.75 eV. These starts can't rule out a still lower state. Each run that read the density was on the DFT code, and its time includes a repeat of the run that saved it."]}}